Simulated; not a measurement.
{"formula": "CaLa2Si2", "space_group": "P4/mbm", "property": "band gap", "method": {"name": "HSE06, without phonons or spin–orbit coupling", "program": "dft", "known_error": "In our tests HSE06 closed several narrow gaps, of up to 0.3 eV, and an optical one of 0.75 eV. A zero can also be false where the real crystal has a lower symmetry."}, "values": {"band_gap_eV": 0.0}, "structure": {"cell": {"a": 7.813, "c": 4.538}, "sites": [["Ca", "2a", 0, 0, 0], ["La", "4h", 0.1782, 0.6782, 0.5], ["Si", "4g", 0.3907, 0.8907, 0]], "relaxed_in": "r²SCAN", "starting_structure": "a guess, made by putting other elements into another crystal's structure, and relaxing or resizing it with learned potentials"}, "ground_state": {"method": "r²SCAN", "program": "dft", "energy_above_hull_meV_per_atom": 0, "band_gap_eV": 0.0, "magnetic_order": "none"}, "run_times": {"this_property": ["HSE06 single point with band energies (10 atoms, 54 k-points, bands at 6 k-points): 2.2 min on 16 vCPUs (AMD EPYC)."]}}